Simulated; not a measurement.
{"material": "amorphous Hf₀.₅La₀.₅O₁.₂₇N₀.₃₂ on InSb", "family": "amorphous insulators on silicon, germanium and other cubic channels", "design": {"channel": "InSb", "host": "La", "guest": "Hf", "share": 0.5, "nitrogen": 0.2}, "what": "one periodic stack of amorphous Hf₀.₅La₀.₅O₁.₂₇N₀.₃₂ and InSb(001), with two interfaces", "formula": "Hf33In48La33N23O93Sb40", "method": "A stack is periodic, with two abrupt interfaces on InSb(001), and has no native oxide, interlayer, hydrogen or fixed charge. Both of the channel's faces end in In. The insulator has just enough extra anions to take the electrons of the faces' cut bonds. The insulator was melted and quenched between the faces by the learned potential PET-MAD, with every mass set to 25 u, under restraints that keep the channel whole, its back bonds free of anions, the anions apart and the film unpolarised. Then r²SCAN relaxed it for up to about eight steps at one k-point, with the channel's inner planes held, and lined up the two sides by the potentials at their atoms. The insulator's edges are medians over 6 cells of the glass alone, which PET-MAD quenched and r²SCAN relaxed. They are from PBE0 with 1/ε∞ of exact exchange, in one snapshot of PET-MAD's zero-point and 300 K vibrations. The channel's edges are HSE06's at r²SCAN's lattice, with the valence edge raised as spin–orbit coupling raises r²SCAN's. The code is our DFT code, but for the channel's lattice and spin–orbit shift and the glass's ε∞, which are VASP's.", "check_against_measurements": {"summary": "This method failed its check, against internal photoemission from one group on 12 channels and photoemission from seven groups on silicon. Between channels, a change in the insulator's conduction edge over the channel's valence edge was 0.68 eV off (root mean square), where 0.5 was allowed and predicting no change gives 0.70. A change of insulator was 0.69 eV off for electrons, against 0.64, and 0.87 for holes, against 0.92. Without silica, both were about twice as far off as predicting no change. Against internal photoemission, the conduction edges of insulators other than silica lay 0.5 eV too low on silicon, on average, and 0.5 eV too high on germanium. Barriers for holes were 0.7 eV too high on average, and Al₂O₃'s and HfO₂'s on silicon 0.9 to 2.3 eV too high. Nine of the alloy channels weren't compared, SiGe among them. The channel's gap, which the barrier for electrons subtracts, is unchecked, as are the density, the permittivity and the bonds.", "properties": {}}, "caveats": ["The potential feels no long-range field, and it sets where the ions near the interface end up, and so the interface's dipole. Melting eight pairs again in r²SCAN moved their mean barriers by up to 0.7 eV, and the standard errors leave that out.", "A stack has a gap if r²SCAN gives it over 0.3 eV at its one k-point. The others are averaged in, and the mean is unsound if they are the majority.", "By our own rule, a cell is partly crystallised if its cations' strongest Bragg peak is over half a perfect crystal's. Glassy ones have 0.15 to 0.4 of it, and some lie between.", "The hybrid's gaps of these glasses can miss those of real films by about 2 eV either way. Silica's is 9.9 eV against a measured 8.9 (Afanas'ev and Stesmans, 2000)."], "caution": "Some of these results are doubtful; see the notes after them.", "this_stack": {"electron_barrier_ev": 2.447, "hole_barrier_ev": 1.96, "r2scan_gap_at_one_k_point_ev": 0.945}, "mean_of_all_stacks": {"electron_barrier_ev": 2.874, "hole_barrier_ev": 1.534, "percent_with_a_gap": 90.0}, "partly_crystallised": false, "strongest_bragg_peak_of_the_cations": 0.136, "mean_atom_of_the_channel_faces": {"bonds_to_insulator_anions": 2.125, "bonds_to_insulator_cations": 0.0, "bonds_along_the_face": 0.0, "share_with_under_four_bonds": 0.0}, "largest_force_left_ev_angstrom": 0.284, "quench_ps": 13.8, "structure_from_learned_potential": {"lattice_angstrom": [[13.113, 0.0, 0.0], [0.0, 13.113, 0.0], [0.0, 0.0, 35.664]], "sites_fractional": [["In", 0.9553, 0.9878, 0.4743], ["In", 0.2891, 0.3197, 0.4596], ["In", 0.0168, 0.5459, 0.4649], ["In", 0.2032, 0.7389, 0.4771], ["In", 0.5557, 0.0272, 0.4633], ["In", 0.7263, 0.2398, 0.4417], ["In", 0.4666, 0.527, 0.4595], ["In", 0.7244, 0.6777, 0.4672], ["Sb", 0.1286, 0.3976, 0.4132], ["Sb", 0.3819, 0.1322, 0.4244], ["Sb", 0.1154, 0.8896, 0.4253], ["Sb", 0.3474, 0.6529, 0.4147], ["Sb", 0.5996, 0.3905, 0.4124], ["Sb", 0.8779, 0.1157, 0.4092], ["Sb", 0.6417, 0.8656, 0.419], ["Sb", 0.87, 0.6183, 0.4119], ["In", 0.0055, 0.2548, 0.3665], ["In", 0.2498, 0.0009, 0.3735], ["In", 0.0035, 0.7593, 0.3719], ["In", 0.259, 0.5111, 0.3656], ["In", 0.4929, 0.2448, 0.3685], ["In", 0.7437, 0.991, 0.3659], ["In", 0.5013, 0.7556, 0.3702], ["In", 0.7453, 0.495, 0.3669], ["Sb", 0.125, 0.125, 0.3217], ["Sb", 0.375, 0.375, 0.3217], ["Sb", 0.125, 0.625, 0.3217], ["Sb", 0.375, 0.875, 0.3217], ["Sb", 0.625, 0.125, 0.3217], ["Sb", 0.875, 0.375, 0.3217], ["Sb", 0.625, 0.625, 0.3217], ["Sb", 0.875, 0.875, 0.3217], ["In", 0.0, 0.0, 0.2758], ["In", 0.25, 0.25, 0.2758], ["In", 0.0, 0.5, 0.2758], ["In", 0.25, 0.75, 0.2758], ["In", 0.5, 0.0, 0.2758], ["In", 0.75, 0.25, 0.2758], ["In", 0.5, 0.5, 0.2758], ["In", 0.75, 0.75, 0.2758], ["Sb", 0.125, 0.375, 0.2298], ["Sb", 0.375, 0.125, 0.2298], ["Sb", 0.125, 0.875, 0.2298], ["Sb", 0.375, 0.625, 0.2298], ["Sb", 0.625, 0.375, 0.2298], ["Sb", 0.875, 0.125, 0.2298], ["Sb", 0.625, 0.875, 0.2298], ["Sb", 0.875, 0.625, 0.2298], ["In", 0.0, 0.25, 0.1838], ["In", 0.25, 0.0, 0.1838], ["In", 0.0, 0.75, 0.1838], ["In", 0.25, 0.5, 0.1838], ["In", 0.5, 0.25, 0.1838], ["In", 0.75, 0.0, 0.1838], ["In", 0.5, 0.75, 0.1838], ["In", 0.75, 0.5, 0.1838], ["Sb", 0.125, 0.125, 0.1379], ["Sb", 0.375, 0.375, 0.1379], ["Sb", 0.125, 0.625, 0.1379], ["Sb", 0.375, 0.875, 0.1379], ["Sb", 0.625, 0.125, 0.1379], ["Sb", 0.875, 0.375, 0.1379], ["Sb", 0.625, 0.625, 0.1379], ["Sb", 0.875, 0.875, 0.1379], ["In", 0.9955, 0.0016, 0.0891], ["In", 0.25, 0.2485, 0.0923], ["In", 0.0019, 0.4978, 0.0922], ["In", 0.2502, 0.7519, 0.091], ["In", 0.51, 0.9908, 0.0928], ["In", 0.7498, 0.2495, 0.0889], ["In", 0.5086, 0.4907, 0.0903], ["In", 0.7513, 0.7528, 0.092], ["Sb", 0.1257, 0.3723, 0.0435], ["Sb", 0.3806, 0.1165, 0.0505], ["Sb", 0.1319, 0.8787, 0.041], ["Sb", 0.3995, 0.6403, 0.0476], ["Sb", 0.6247, 0.3677, 0.0392], ["Sb", 0.8568, 0.109, 0.0396], ["Sb", 0.6295, 0.8707, 0.0411], ["Sb", 0.8845, 0.6337, 0.0486], ["In", 0.0037, 0.2262, 0.0026], ["In", 0.318, 0.9455, 0.0076], ["In", 0.0285, 0.7272, 0.9993], ["In", 0.2519, 0.5285, 0.0124], ["In", 0.4956, 0.2198, 0.9961], ["In", 0.6814, 0.0177, 0.9855], ["In", 0.5316, 0.7358, 0.9879], ["In", 0.754, 0.5202, 0.0032], ["O", 0.7741, 0.7989, 0.8828], ["O", 0.4953, 0.4339, 0.9046], ["La", 0.8797, 0.1143, 0.9229], ["O", 0.6386, 0.4585, 0.5206], ["O", 0.1854, 0.6271, 0.6463], ["O", 0.3211, 0.0534, 0.5761], ["Hf", 0.6721, 0.0855, 0.7417], ["La", 0.4854, 0.8696, 0.7736], ["O", 0.1518, 0.8237, 0.7268], ["O", 0.2363, 0.5979, 0.5646], ["La", 0.6282, 0.5508, 0.9174], ["La", 0.1219, 0.2663, 0.8716], ["Hf", 0.9873, 0.4496, 0.5629], ["O", 0.7863, 0.4828, 0.8853], ["La", 0.0595, 0.4768, 0.9483], ["N", 0.1296, 0.0083, 0.791], ["O", 0.2027, 0.9724, 0.6493], ["La", 0.4156, 0.1746, 0.6026], ["O", 0.5935, 0.3044, 0.8079], ["Hf", 0.1222, 0.9739, 0.7385], ["La", 0.5314, 0.4504, 0.6256], ["Hf", 0.6279, 0.6608, 0.8056], ["La", 0.979, 0.2797, 0.4755], ["N", 0.0216, 0.0598, 0.7071], ["Hf", 0.1663, 0.0982, 0.6736], ["Hf", 0.5756, 0.5905, 0.5441], ["La", 0.7584, 0.8537, 0.6865], ["Hf", 0.2891, 0.3503, 0.7702], ["La", 0.1383, 0.9956, 0.9252], ["La", 0.7255, 0.5843, 0.695], ["La", 0.9035, 0.0985, 0.6472], ["O", 0.0219, 0.1286, 0.882], ["La", 0.9368, 0.6598, 0.7612], ["N", 0.5193, 0.7417, 0.5544], ["N", 0.3958, 0.2772, 0.9524], ["N", 0.8133, 0.618, 0.5144], ["O", 0.6156, 0.1241, 0.8556], ["La", 0.4583, 0.5628, 0.7377], ["O", 0.6489, 0.6213, 0.9766], ["La", 0.7971, 0.1941, 0.8304], ["La", 0.8157, 0.6138, 0.6025], ["O", 0.9682, 0.3967, 0.8954], ["O", 0.5632, 0.0599, 0.7824], ["O", 0.6418, 0.5578, 0.5932], ["Hf", 0.9435, 0.733, 0.5268], ["O", 0.9551, 0.737, 0.9457], ["O", 0.6025, 0.9542, 0.7156], ["Hf", 0.1627, 0.3032, 0.6257], ["Hf", 0.8978, 0.1281, 0.74], ["Hf", 0.7947, 0.4583, 0.5153], ["La", 0.3147, 0.7161, 0.9389], ["La", 0.9983, 0.9825, 0.8345], ["O", 0.97, 0.9647, 0.9377], ["O", 0.6592, 0.1443, 0.4859], ["N", 0.9989, 0.5917, 0.5822], ["O", 0.9386, 0.4832, 0.7333], ["O", 0.0105, 0.9972, 0.5926], ["N", 0.9153, 0.1233, 0.5074], ["N", 0.8335, 0.426, 0.5701], ["O", 0.2811, 0.7819, 0.5999], ["Hf", 0.508, 0.7666, 0.8758], ["O", 0.0695, 0.3323, 0.5813], ["La", 0.4086, 0.1952, 0.7088], ["O", 0.9646, 0.6271, 0.8589], ["Hf", 0.7672, 0.1321, 0.5316], ["La", 0.4436, 0.9818, 0.9271], ["Hf", 0.8742, 0.8536, 0.9244], ["O", 0.4562, 0.0822, 0.6586], ["O", 0.3444, 0.0032, 0.8162], ["La", 0.4721, 0.4377, 0.8391], ["O", 0.5448, 0.9216, 0.5065], ["La", 0.0228, 0.1492, 0.5619], ["La", 0.1873, 0.5573, 0.8385], ["O", 0.5589, 0.7044, 0.756], ["O", 0.849, 0.1763, 0.5833], ["O", 0.4965, 0.6855, 0.9259], ["O", 0.1271, 0.6063, 0.9867], ["O", 0.1557, 0.9456, 0.8651], ["O", 0.2664, 0.4148, 0.6288], ["O", 0.2329, 0.1549, 0.8996], ["Hf", 0.9577, 0.8578, 0.6049], ["Hf", 0.7065, 0.262, 0.683], ["La", 0.6803, 0.9492, 0.8569], ["N", 0.3341, 0.7612, 0.5125], ["La", 0.2099, 0.4921, 0.6855], ["O", 0.0768, 0.1694, 0.6344], ["Hf", 0.8242, 0.3732, 0.9269], ["N", 0.3686, 0.8292, 0.8823], ["La", 0.5386, 0.3003, 0.5162], ["O", 0.555, 0.6158, 0.8543], ["Hf", 0.2706, 0.8668, 0.8405], ["O", 0.3159, 0.5268, 0.9567], ["Hf", 0.2245, 0.7203, 0.7584], ["La", 0.2457, 0.793, 0.6667], ["O", 0.1954, 0.2457, 0.8031], ["O", 0.9667, 0.8325, 0.8782], ["La", 0.6741, 0.861, 0.5754], ["O", 0.251, 0.2456, 0.5782], ["O", 0.4509, 0.2581, 0.8593], ["O", 0.6824, 0.2483, 0.5539], ["O", 0.7499, 0.3901, 0.7092], ["O", 0.6782, 0.3863, 0.9421], ["O", 0.8745, 0.4824, 0.9638], ["La", 0.1933, 0.9356, 0.5804], ["N", 0.7843, 0.6319, 0.8081], ["O", 0.5715, 0.8868, 0.9006], ["Hf", 0.2673, 0.1546, 0.5328], ["O", 0.907, 0.8533, 0.4976], ["O", 0.1732, 0.7381, 0.8532], ["Hf", 0.2555, 0.1998, 0.9505], ["O", 0.6183, 0.9022, 0.6355], ["O", 0.0579, 0.438, 0.8299], ["O", 0.7757, 0.2474, 0.8945], ["O", 0.5493, 0.5283, 0.6858], ["N", 0.6401, 0.309, 0.6338], ["O", 0.7272, 0.0074, 0.5536], ["O", 0.4391, 0.5531, 0.5655], ["N", 0.3905, 0.4116, 0.493], ["Hf", 0.9207, 0.3979, 0.6853], ["O", 0.7304, 0.7075, 0.652], ["O", 0.1174, 0.1578, 0.9711], ["O", 0.8462, 0.2883, 0.6489], ["O", 0.3052, 0.4463, 0.8709], ["O", 0.072, 0.7896, 0.6323], ["O", 0.8694, 0.9216, 0.6453], ["O", 0.4554, 0.3416, 0.5781], ["Hf", 0.4879, 0.7843, 0.5013], ["N", 0.3245, 0.7858, 0.7927], ["O", 0.5866, 0.2049, 0.7141], ["O", 0.1269, 0.5868, 0.9042], ["O", 0.2977, 0.0448, 0.9586], ["N", 0.8478, 0.7815, 0.5759], ["La", 0.7157, 0.3939, 0.7737], ["O", 0.5789, 0.515, 0.7854], ["N", 0.5747, 0.1137, 0.9582], ["O", 0.7996, 0.0169, 0.7612], ["O", 0.1525, 0.0529, 0.5327], ["Hf", 0.8617, 0.7328, 0.843], ["O", 0.4161, 0.1792, 0.5273], ["O", 0.2666, 0.2101, 0.6584], ["O", 0.1621, 0.8062, 0.9321], ["N", 0.4074, 0.8494, 0.9718], ["O", 0.9481, 0.168, 0.7924], ["O", 0.7487, 0.2119, 0.766], ["O", 0.7679, 0.9601, 0.9398], ["O", 0.2946, 0.6387, 0.7189], ["N", 0.0654, 0.6729, 0.4935], ["La", 0.0175, 0.3425, 0.7742], ["Hf", 0.5132, 0.9468, 0.6703], ["O", 0.4097, 0.8494, 0.6851], ["N", 0.7783, 0.1203, 0.6948], ["N", 0.5838, 0.8099, 0.8246], ["O", 0.8217, 0.7188, 0.7221], ["O", 0.8346, 0.0387, 0.8601], ["O", 0.364, 0.3698, 0.7214], ["Hf", 0.0762, 0.73, 0.8964], ["O", 0.8061, 0.3268, 0.4826], ["O", 0.1959, 0.3437, 0.9302], ["O", 0.12, 0.6327, 0.7798], ["Hf", 0.7654, 0.3041, 0.598], ["O", 0.857, 0.3781, 0.8142], ["Hf", 0.2552, 0.1018, 0.7884], ["O", 0.9155, 0.2695, 0.9552], ["Hf", 0.912, 0.4787, 0.8529], ["Hf", 0.1228, 0.6712, 0.596], ["La", 0.3071, 0.4269, 0.5559], ["O", 0.384, 0.211, 0.777], ["Hf", 0.3472, 0.4108, 0.9241], ["O", 0.9259, 0.8094, 0.8029], ["Hf", 0.5143, 0.1805, 0.8176], ["O", 0.9359, 0.2717, 0.7212], ["O", 0.1667, 0.3995, 0.7452], ["La", 0.5802, 0.2544, 0.9104], ["N", 0.2428, 0.0751, 0.7289], ["O", 0.0639, 0.7954, 0.561], ["Hf", 0.3571, 0.6959, 0.5632], ["O", 0.8519, 0.5136, 0.6578], ["N", 0.5665, 0.6481, 0.4857], ["N", 0.9694, 0.4361, 0.5069], ["O", 0.3412, 0.475, 0.7936], ["O", 0.0688, 0.3854, 0.6634], ["O", 0.1857, 0.2562, 0.5015]]}, "structure_after_r2scan": {"lattice_angstrom": [[13.113, 0.0, 0.0], [0.0, 13.113, 0.0], [0.0, 0.0, 35.664]], "sites_fractional": [["In", 0.9525, 0.9869, 0.4734], ["In", 0.2969, 0.3171, 0.46], ["In", 0.0198, 0.5374, 0.4653], ["In", 0.2039, 0.7315, 0.4777], ["In", 0.5474, 0.0288, 0.4609], ["In", 0.7226, 0.232, 0.4411], ["In", 0.4729, 0.5261, 0.4591], ["In", 0.7237, 0.6778, 0.4687], ["Sb", 0.131, 0.392, 0.415], ["Sb", 0.3811, 0.1335, 0.4219], ["Sb", 0.1162, 0.8872, 0.4265], ["Sb", 0.3479, 0.649, 0.4145], ["Sb", 0.6025, 0.3878, 0.4112], ["Sb", 0.8761, 0.113, 0.4077], ["Sb", 0.6427, 0.8671, 0.4191], ["Sb", 0.8696, 0.6166, 0.4136], ["In", 0.0058, 0.2549, 0.3671], ["In", 0.2475, 0.999, 0.3736], ["In", 0.002, 0.7577, 0.3729], ["In", 0.2565, 0.5084, 0.3659], ["In", 0.4928, 0.2453, 0.3673], ["In", 0.7412, 0.9889, 0.3652], ["In", 0.5014, 0.7561, 0.3709], ["In", 0.7475, 0.4963, 0.3667], ["Sb", 0.125, 0.125, 0.3217], ["Sb", 0.375, 0.375, 0.3217], ["Sb", 0.125, 0.625, 0.3217], ["Sb", 0.375, 0.875, 0.3217], ["Sb", 0.625, 0.125, 0.3217], ["Sb", 0.875, 0.375, 0.3217], ["Sb", 0.625, 0.625, 0.3217], ["Sb", 0.875, 0.875, 0.3217], ["In", 0.0, 0.0, 0.2758], ["In", 0.25, 0.25, 0.2758], ["In", 0.0, 0.5, 0.2758], ["In", 0.25, 0.75, 0.2758], ["In", 0.5, 0.0, 0.2758], ["In", 0.75, 0.25, 0.2758], ["In", 0.5, 0.5, 0.2758], ["In", 0.75, 0.75, 0.2758], ["Sb", 0.125, 0.375, 0.2298], ["Sb", 0.375, 0.125, 0.2298], ["Sb", 0.125, 0.875, 0.2298], ["Sb", 0.375, 0.625, 0.2298], ["Sb", 0.625, 0.375, 0.2298], ["Sb", 0.875, 0.125, 0.2298], ["Sb", 0.625, 0.875, 0.2298], ["Sb", 0.875, 0.625, 0.2298], ["In", 0.0, 0.25, 0.1838], ["In", 0.25, 0.0, 0.1838], ["In", 0.0, 0.75, 0.1838], ["In", 0.25, 0.5, 0.1838], ["In", 0.5, 0.25, 0.1838], ["In", 0.75, 0.0, 0.1838], ["In", 0.5, 0.75, 0.1838], ["In", 0.75, 0.5, 0.1838], ["Sb", 0.125, 0.125, 0.1379], ["Sb", 0.375, 0.375, 0.1379], ["Sb", 0.125, 0.625, 0.1379], ["Sb", 0.375, 0.875, 0.1379], ["Sb", 0.625, 0.125, 0.1379], ["Sb", 0.875, 0.375, 0.1379], ["Sb", 0.625, 0.625, 0.1379], ["Sb", 0.875, 0.875, 0.1379], ["In", 0.0016, 0.9961, 0.0892], ["In", 0.2517, 0.246, 0.092], ["In", 0.0021, 0.4969, 0.0913], ["In", 0.2528, 0.7505, 0.0909], ["In", 0.5098, 0.9902, 0.0929], ["In", 0.7511, 0.2487, 0.0897], ["In", 0.507, 0.4923, 0.0907], ["In", 0.7552, 0.7487, 0.0917], ["Sb", 0.1293, 0.37, 0.0437], ["Sb", 0.3798, 0.1127, 0.0497], ["Sb", 0.1382, 0.877, 0.0396], ["Sb", 0.4058, 0.6446, 0.0475], ["Sb", 0.621, 0.3634, 0.0412], ["Sb", 0.8626, 0.1087, 0.0419], ["Sb", 0.629, 0.8664, 0.0431], ["Sb", 0.8772, 0.6225, 0.0463], ["In", 0.0098, 0.2201, 0.0016], ["In", 0.3308, 0.9427, 0.0038], ["In", 0.0276, 0.7208, 0.0017], ["In", 0.2549, 0.5328, 0.0136], ["In", 0.4992, 0.2157, 0.9963], ["In", 0.6941, 0.0203, 0.9923], ["In", 0.5405, 0.7361, 0.9853], ["In", 0.7495, 0.501, 0.999], ["O", 0.7711, 0.7726, 0.8861], ["O", 0.5093, 0.4331, 0.9059], ["La", 0.8628, 0.1043, 0.9215], ["O", 0.6401, 0.4573, 0.5204], ["O", 0.182, 0.6223, 0.6469], ["O", 0.3348, 0.0461, 0.5768], ["Hf", 0.6689, 0.0937, 0.7442], ["La", 0.465, 0.8533, 0.7677], ["O", 0.1396, 0.815, 0.7274], ["O", 0.2356, 0.5896, 0.5658], ["La", 0.6428, 0.5575, 0.9149], ["La", 0.1143, 0.2608, 0.8681], ["Hf", 0.9875, 0.4368, 0.5636], ["O", 0.7989, 0.48, 0.887], ["La", 0.068, 0.467, 0.95], ["N", 0.1187, 0.0023, 0.7929], ["O", 0.2012, 0.9664, 0.6492], ["La", 0.4539, 0.1641, 0.5967], ["O", 0.5977, 0.3031, 0.8168], ["Hf", 0.1098, 0.9652, 0.7405], ["La", 0.5224, 0.4472, 0.6239], ["Hf", 0.6249, 0.6596, 0.8004], ["La", 0.9629, 0.2743, 0.4756], ["N", 0.0145, 0.0546, 0.707], ["Hf", 0.1592, 0.0903, 0.6753], ["Hf", 0.5754, 0.5884, 0.5448], ["La", 0.7525, 0.8605, 0.6876], ["Hf", 0.2884, 0.3424, 0.7729], ["La", 0.1474, 0.9843, 0.9282], ["La", 0.7116, 0.5904, 0.6906], ["La", 0.8976, 0.0994, 0.6474], ["O", 0.9844, 0.1508, 0.8711], ["La", 0.9282, 0.6608, 0.7597], ["N", 0.5204, 0.7394, 0.5557], ["N", 0.4069, 0.2704, 0.9494], ["N", 0.8127, 0.6168, 0.5157], ["O", 0.5622, 0.1173, 0.8669], ["La", 0.4492, 0.5499, 0.7358], ["O", 0.6558, 0.62, 0.9757], ["La", 0.8248, 0.1962, 0.8308], ["La", 0.8194, 0.6065, 0.6013], ["O", 0.9754, 0.3849, 0.897], ["O", 0.5775, 0.0724, 0.7908], ["O", 0.641, 0.5545, 0.5936], ["Hf", 0.9431, 0.7315, 0.5264], ["O", 0.9598, 0.7445, 0.9476], ["O", 0.5875, 0.966, 0.7194], ["Hf", 0.1662, 0.2938, 0.6266], ["Hf", 0.8953, 0.1295, 0.7391], ["Hf", 0.7956, 0.4579, 0.5152], ["La", 0.3288, 0.7142, 0.9326], ["La", 0.9932, 0.9676, 0.8398], ["O", 0.9709, 0.9638, 0.9189], ["O", 0.6577, 0.138, 0.4852], ["N", 0.0003, 0.5781, 0.5828], ["O", 0.9476, 0.4831, 0.7302], ["O", 0.0161, 0.9896, 0.5921], ["N", 0.907, 0.1176, 0.5082], ["N", 0.832, 0.4171, 0.5699], ["O", 0.2813, 0.7752, 0.6012], ["Hf", 0.5239, 0.7711, 0.8724], ["O", 0.0762, 0.3214, 0.5794], ["La", 0.4021, 0.1975, 0.7088], ["O", 0.9647, 0.6162, 0.8504], ["Hf", 0.7579, 0.1168, 0.5337], ["La", 0.4703, 0.9917, 0.9245], ["Hf", 0.8683, 0.8447, 0.9224], ["O", 0.4531, 0.0869, 0.6586], ["O", 0.3384, 0.9895, 0.814], ["La", 0.472, 0.4511, 0.8398], ["O", 0.5125, 0.9272, 0.5016], ["La", 0.0211, 0.141, 0.5621], ["La", 0.1864, 0.5573, 0.8393], ["O", 0.551, 0.6969, 0.7506], ["O", 0.841, 0.168, 0.5834], ["O", 0.5138, 0.6924, 0.9239], ["O", 0.1258, 0.6013, 0.9885], ["O", 0.1565, 0.9343, 0.868], ["O", 0.2671, 0.4085, 0.6298], ["O", 0.2195, 0.1433, 0.8982], ["Hf", 0.9596, 0.8538, 0.6059], ["Hf", 0.7014, 0.2648, 0.6833], ["La", 0.66, 0.9686, 0.8392], ["N", 0.3331, 0.7508, 0.514], ["La", 0.202, 0.4849, 0.685], ["O", 0.0737, 0.162, 0.6342], ["Hf", 0.8337, 0.3671, 0.9277], ["N", 0.3807, 0.8246, 0.8796], ["La", 0.5431, 0.2994, 0.5129], ["O", 0.5659, 0.6186, 0.8525], ["Hf", 0.2734, 0.8583, 0.8409], ["O", 0.3247, 0.5239, 0.9595], ["Hf", 0.2141, 0.7112, 0.7579], ["La", 0.2384, 0.7872, 0.6678], ["O", 0.1935, 0.2387, 0.8031], ["O", 0.963, 0.8091, 0.876], ["La", 0.6812, 0.8438, 0.5857], ["O", 0.2641, 0.236, 0.5832], ["O", 0.4223, 0.2822, 0.8551], ["O", 0.669, 0.2317, 0.5557], ["O", 0.743, 0.3946, 0.7097], ["O", 0.6941, 0.4, 0.9484], ["O", 0.8915, 0.4687, 0.9664], ["La", 0.2006, 0.9325, 0.5813], ["N", 0.7782, 0.6319, 0.8025], ["O", 0.5858, 0.8975, 0.8925], ["Hf", 0.2787, 0.1509, 0.5366], ["O", 0.909, 0.8488, 0.4956], ["O", 0.1825, 0.7301, 0.859], ["Hf", 0.2619, 0.1972, 0.9464], ["O", 0.6084, 0.9028, 0.6414], ["O", 0.0669, 0.4231, 0.8314], ["O", 0.7678, 0.248, 0.896], ["O", 0.5388, 0.5278, 0.6823], ["N", 0.6312, 0.3013, 0.6336], ["O", 0.7136, 0.993, 0.5553], ["O", 0.44, 0.5469, 0.5653], ["N", 0.398, 0.4108, 0.492], ["Hf", 0.9176, 0.399, 0.6837], ["O", 0.7262, 0.7197, 0.6471], ["O", 0.1307, 0.156, 0.9721], ["O", 0.8375, 0.288, 0.6478], ["O", 0.3226, 0.4937, 0.8772], ["O", 0.0676, 0.7808, 0.634], ["O", 0.8582, 0.9211, 0.6417], ["O", 0.4586, 0.3357, 0.5756], ["Hf", 0.4842, 0.7828, 0.5032], ["N", 0.3146, 0.7726, 0.7928], ["O", 0.5844, 0.2118, 0.717], ["O", 0.1095, 0.5804, 0.9047], ["O", 0.3114, 0.0439, 0.9552], ["N", 0.8542, 0.7755, 0.5757], ["La", 0.7116, 0.3915, 0.7754], ["O", 0.5733, 0.5115, 0.7835], ["N", 0.5906, 0.1134, 0.9613], ["O", 0.7949, 0.0215, 0.7633], ["O", 0.1586, 0.0565, 0.5339], ["Hf", 0.8566, 0.7227, 0.8418], ["O", 0.4273, 0.1721, 0.5267], ["O", 0.2496, 0.2136, 0.6675], ["O", 0.1697, 0.7993, 0.9353], ["N", 0.4203, 0.8482, 0.9688], ["O", 0.9557, 0.1782, 0.7883], ["O", 0.7519, 0.2166, 0.768], ["O", 0.7832, 0.9474, 0.9501], ["O", 0.2872, 0.6336, 0.7185], ["N", 0.0673, 0.6643, 0.4946], ["La", 0.018, 0.3463, 0.771], ["Hf", 0.5014, 0.9511, 0.6743], ["O", 0.4015, 0.8546, 0.6938], ["N", 0.7724, 0.1211, 0.6956], ["N", 0.5805, 0.8084, 0.818], ["O", 0.8107, 0.7203, 0.7191], ["O", 0.8163, 0.0291, 0.8587], ["O", 0.3722, 0.3697, 0.7256], ["Hf", 0.078, 0.7274, 0.9], ["O", 0.7979, 0.3277, 0.4811], ["O", 0.2115, 0.342, 0.9265], ["O", 0.1114, 0.6258, 0.7806], ["Hf", 0.7575, 0.2966, 0.5974], ["O", 0.8624, 0.3799, 0.8139], ["Hf", 0.2474, 0.0915, 0.7885], ["O", 0.915, 0.2523, 0.9553], ["Hf", 0.9239, 0.4697, 0.8539], ["Hf", 0.1212, 0.6634, 0.596], ["La", 0.3043, 0.4135, 0.5547], ["O", 0.3811, 0.2005, 0.7772], ["Hf", 0.357, 0.4153, 0.9242], ["O", 0.9172, 0.8086, 0.8028], ["Hf", 0.5005, 0.1899, 0.8218], ["O", 0.9308, 0.2714, 0.718], ["O", 0.1718, 0.3883, 0.7438], ["La", 0.5817, 0.2603, 0.9116], ["N", 0.2324, 0.0615, 0.7305], ["O", 0.0652, 0.7876, 0.5619], ["Hf", 0.3559, 0.6865, 0.5647], ["O", 0.8443, 0.515, 0.6574], ["N", 0.5666, 0.6483, 0.4858], ["N", 0.9663, 0.4291, 0.5074], ["O", 0.3302, 0.4692, 0.7969], ["O", 0.0625, 0.3834, 0.6604], ["O", 0.2173, 0.2714, 0.509]]}, "definitions": "The barrier for holes is the channel's valence edge less the insulator's, and that for electrons is the insulator's conduction edge less the channel's. By our own rule, the glass's valence edge passes over one filled level for every 20 anions, which in oxides usually puts it 0.2 to 0.7 eV under the highest, and with nitrogen can put it further. Its conduction edge passes over up to as many empty levels that are spread over fewer than ten atoms.", "notes_on_the_results": {"caveats": ["The channel has next to no gap in this calculation, and any that the real one has would lower the barrier for electrons."]}, "run_times": ["r²SCAN and HSE06 on the channel's crystal in our DFT code (8 atoms): 59 s on 16 vCPUs (AMD EPYC).", "melt, quench and vibrations of the glass with PET-MAD, 6 runs (98 atoms): 749 to 2,158 s each on 4 vCPUs (AMD EPYC, Intel Xeon).", "r²SCAN relaxation of the glass in our DFT code, 6 runs (98 atoms): 384 to 1,051 s each on 16 vCPUs (AMD EPYC, Intel Xeon).", "levels of the glass in our DFT code, once with HSE06 and twice with dielectric-dependent PBE0, 6 runs (98 atoms): 467 to 2,624 s each on 16 vCPUs (AMD EPYC, Intel Xeon).", "melt and quench of the insulator on the channel with PET-MAD, 10 runs (270 atoms): 1,353 to 10,587 s each on 16 vCPUs (AMD EPYC).", "r²SCAN relaxation of the stack in our DFT code, 10 runs (270 atoms): 791 to 1,248 s each on 16 vCPUs (AMD EPYC, Intel Xeon)."]}